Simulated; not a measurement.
{"formula": "C16H10Br2F4N2", "space_group": "P-1", "property": "electric field gradients and quadrupole couplings", "method": {"name": "r²SCAN+rVV10", "program": "dft", "known_error": "In our tests on 74 crystals, 83 quadrupole couplings of various elements lay typically 10% from the measured ones, and within 25% four times in five, though small ones can be far off."}, "notes": ["The gradients are for atoms at rest. Vzz is the tensor's principal value of largest size. A coupling is the size of eQVzz/h, for the isotope's tabulated quadrupole moment Q (Stone, IAEA, INDC(NDS)-0833, 2021). A site's number counts its element's sites in the structure's order.", "Our tests had no ²H, and no ¹⁴N in a molecule. Where water or a CH₃, NH₃ or NH₄ group turns, a measured coupling is an average, and can be far smaller.", "The remaining notes are on the crystal's structure and ground state.", "In a crystal of molecules, the gap in r²SCAN+rVV10 was typically 35 to 45% narrower than by G₀W₀ in our tests."], "caution": "Some of these results are doubtful; see the notes after them.", "structure": {"cell": {"a": 6.856, "b": 10.642, "c": 11.742, "alpha": 104.42, "beta": 103.59, "gamma": 101.66}, "sites": [["C", "2i", 0.098, 0.133, 0.329], ["C", "2i", 0.1141, 0.0678, 0.2147], ["C", "2i", 0.1512, 0.0815, 0.4263], ["C", "2i", 0.185, 0.9529, 0.1982], ["C", "2i", 0.2249, 0.9677, 0.4103], ["C", "2i", 0.2437, 0.9029, 0.2962], ["C", "2i", 0.2964, 0.4935, 0.6808], ["C", "2i", 0.3071, 0.5852, 0.6151], ["C", "2i", 0.3264, 0.7804, 0.2825], ["C", "2i", 0.329, 0.6913, 0.0693], ["C", "2i", 0.3414, 0.5363, 0.8075], ["C", "2i", 0.3624, 0.7216, 0.6799], ["C", "2i", 0.3602, 0.1871, 0.9216], ["C", "2i", 0.4001, 0.6727, 0.8719], ["C", "2i", 0.378, 0.1577, 0.8062], ["C", "2i", 0.4068, 0.7649, 0.8068], ["H", "2i", 0.0479, 0.2245, 0.342], ["H", "2i", 0.0746, 0.1096, 0.1397], ["H", "2i", 0.1367, 0.1308, 0.5151], ["H", "2i", 0.1974, 0.9038, 0.1083], ["H", "2i", 0.1718, 0.6247, 0.0327], ["H", "2i", 0.2028, 0.6863, 0.257], ["H", "2i", 0.2343, 0.155, 0.957], ["H", "2i", 0.2697, 0.9292, 0.4869], ["H", "2i", 0.2709, 0.089, 0.7202], ["H", "2i", 0.4392, 0.788, 0.3686], ["N", "2i", 0.4282, 0.7652, 0.1858], ["N", "2i", 0.4544, 0.7198, 1.0017], ["Br", "2i", 0.1359, 0.4033, 0.148], ["Br", "2i", 0.2422, 0.5247, 0.4419], ["F", "2i", 0.2431, 0.361, 0.6226], ["F", "2i", 0.33, 0.4462, 0.8681], ["F", "2i", 0.369, 0.8139, 0.6208], ["F", "2i", 0.4519, 0.8963, 0.8671]], "relaxed_in": "r²SCAN+rVV10", "starting_structure": "a measured one from the Crystallography Open Database"}, "values": {"sites": {"C1": {"Vzz_1e21_V_per_m2": 3.2, "asymmetry": 0.03}, "C2": {"Vzz_1e21_V_per_m2": 3.1, "asymmetry": 0.09}, "C3": {"Vzz_1e21_V_per_m2": 3.04, "asymmetry": 0.12}, "C4": {"Vzz_1e21_V_per_m2": 2.64, "asymmetry": 0.18}, "C5": {"Vzz_1e21_V_per_m2": 2.71, "asymmetry": 0.16}, "C6": {"Vzz_1e21_V_per_m2": 2.38, "asymmetry": 0.72}, "C7": {"Vzz_1e21_V_per_m2": 4.13, "asymmetry": 0.46}, "C8": {"Vzz_1e21_V_per_m2": -1.88, "asymmetry": 0.82}, "C9": {"Vzz_1e21_V_per_m2": 3.95, "asymmetry": 0.32}, "C10": {"Vzz_1e21_V_per_m2": -2.74, "asymmetry": 0.06}, "C11": {"Vzz_1e21_V_per_m2": 3.96, "asymmetry": 0.63}, "C12": {"Vzz_1e21_V_per_m2": 4.12, "asymmetry": 0.46}, "C13": {"Vzz_1e21_V_per_m2": -2.73, "asymmetry": 0.56}, "C14": {"Vzz_1e21_V_per_m2": 2.71, "asymmetry": 0.28}, "C15": {"Vzz_1e21_V_per_m2": -2.41, "asymmetry": 0.61}, "C16": {"Vzz_1e21_V_per_m2": 4.17, "asymmetry": 0.53}, "H1": {"Vzz_1e21_V_per_m2": 2.86, "asymmetry": 0.05, "isotope": "2H", "quadrupole_coupling_size_MHz": 0.198, "highest_NQR_line_MHz": 0.151}, "H2": {"Vzz_1e21_V_per_m2": 2.83, "asymmetry": 0.05, "isotope": "2H", "quadrupole_coupling_size_MHz": 0.196, "highest_NQR_line_MHz": 0.149}, "H3": {"Vzz_1e21_V_per_m2": 2.9, "asymmetry": 0.06, "isotope": "2H", "quadrupole_coupling_size_MHz": 0.201, "highest_NQR_line_MHz": 0.154}, "H4": {"Vzz_1e21_V_per_m2": 2.85, "asymmetry": 0.08, "isotope": "2H", "quadrupole_coupling_size_MHz": 0.197, "highest_NQR_line_MHz": 0.152}, "H5": {"Vzz_1e21_V_per_m2": 2.61, "asymmetry": 0.13, "isotope": "2H", "quadrupole_coupling_size_MHz": 0.181, "highest_NQR_line_MHz": 0.141}, "H6": {"Vzz_1e21_V_per_m2": 2.54, "asymmetry": 0.08, "isotope": "2H", "quadrupole_coupling_size_MHz": 0.176, "highest_NQR_line_MHz": 0.135}, "H7": {"Vzz_1e21_V_per_m2": 2.97, "asymmetry": 0.1, "isotope": "2H", "quadrupole_coupling_size_MHz": 0.206, "highest_NQR_line_MHz": 0.159}, "H8": {"Vzz_1e21_V_per_m2": 2.85, "asymmetry": 0.08, "isotope": "2H", "quadrupole_coupling_size_MHz": 0.197, "highest_NQR_line_MHz": 0.152}, "H9": {"Vzz_1e21_V_per_m2": 2.94, "asymmetry": 0.1, "isotope": "2H", "quadrupole_coupling_size_MHz": 0.203, "highest_NQR_line_MHz": 0.158}, "H10": {"Vzz_1e21_V_per_m2": 2.66, "asymmetry": 0.08, "isotope": "2H", "quadrupole_coupling_size_MHz": 0.184, "highest_NQR_line_MHz": 0.142}, "N1": {"Vzz_1e21_V_per_m2": -4.44, "asymmetry": 0.1, "isotope": "14N", "quadrupole_coupling_size_MHz": 2.19, "highest_NQR_line_MHz": 1.7}, "N2": {"Vzz_1e21_V_per_m2": -5.56, "asymmetry": 0.21, "isotope": "14N", "quadrupole_coupling_size_MHz": 2.75, "highest_NQR_line_MHz": 2.2}, "Br1": {"Vzz_1e21_V_per_m2": 5.91, "asymmetry": 0.74, "Vzz_axis": "at 51° to the line to its nearest atom, an H", "isotope": "79Br", "quadrupole_coupling_size_MHz": 44.1, "highest_NQR_line_MHz": 24.0}, "Br2": {"Vzz_1e21_V_per_m2": 86.9, "asymmetry": 0.1, "Vzz_axis": "towards a neighbouring C", "isotope": "79Br", "quadrupole_coupling_size_MHz": 649, "highest_NQR_line_MHz": 325}, "F1": {"Vzz_1e21_V_per_m2": 28.5, "asymmetry": 0.15}, "F2": {"Vzz_1e21_V_per_m2": 28.7, "asymmetry": 0.14}, "F3": {"Vzz_1e21_V_per_m2": 28.7, "asymmetry": 0.13}, "F4": {"Vzz_1e21_V_per_m2": 28.7, "asymmetry": 0.13}}}, "ground_state": {"method": "r²SCAN+rVV10", "program": "dft", "energy_above_hull_meV_per_atom": 338, "magnetic_order": "none"}, "notes_on_the_results": {"notes": ["By Löwdin's projections, Br1's p orbital along the axis of Vzz holds 1.88 electrons, and the two across it 1.93 each on average; Br2's p orbital along the axis of Vzz holds 1.12 electrons, and the two across it 1.93 each on average. These counts move charge from anions to cations, so they compare only between sites with like neighbours, and to about 0.03 electron. In our tests such counts followed large changes of a gradient, but not always those of about 10%.", "Where the asymmetry is near 1, Vzz's sign and axis say little."]}, "run_times": {"this_property": ["r²SCAN+rVV10 single point with electric field gradients (68 atoms, 60 k-points): 41 s on 16 vCPUs (Intel Xeon).", "r²SCAN+rVV10 single point (68 atoms, 60 k-points): 61 s on 16 vCPUs (Intel Xeon).", "Together these used 27 vCPU-minutes."]}}